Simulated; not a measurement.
{"formula": "YScO3", "space_group": "Pnma", "property": "point defect", "of": {"defect": "Zr on Y's site"}, "method": {"name": "r²SCAN supercell at one k-point, searched from several starting structures in PBEsol, corrected for its size, and set against HSE06's band edges", "program": "VASP 6.6.1, with our DFT code for the band edges and the permittivity, and pydefect 0.10.1 for the correction", "known_error": "Twenty donors' levels were 0.15 eV from measured ones on average, but the seven deeper than 0.1 eV were 0.4 off and the worst 1.4; formation energies were 0.5 eV off for Schottky and Frenkel pairs, nearly all in halides, and a like calculation of neutral oxygen vacancies was 0.8 eV off."}, "notes": ["Charges from +1 to −3 were calculated, in a supercell of 80 atoms whose images lie 10.8 Å apart. There, at one mean-value k-point, away from Γ, VASP relaxed 19 defect structures with PBEsol, and then, with r²SCAN, the best at each charge that the defect held. A relaxation stops, often at its first step in the second functional, once it is predicted to gain under 4 meV more in the first or 8 meV in the second, and that gain is counted. One that runs out of steps may have up to 50 meV left. The size correction (after Kumagai and Oba) uses a static permittivity of 21 to 34 by axis.", "Where Zr has a partly filled d or f shell, its levels are less sure, since r²SCAN misplaces such a shell.", "The remaining notes are on the crystal's structure and ground state.", "The gap in r²SCAN is typically 20 to 30% too narrow, by our tests."], "caution": "Some of these results are doubtful; see the notes after them.", "values": {"host_band_gap_eV": 6.33, "stable_charges": [1, 0, -1, -2, -3], "transition_levels": [{"charges": "+1/0", "above_valence_band_eV": 5.04, "below_conduction_band_eV": 1.29}, {"charges": "0/-1", "above_valence_band_eV": 5.32, "below_conduction_band_eV": 1.01}, {"charges": "-1/-2", "above_valence_band_eV": 5.65, "below_conduction_band_eV": 0.68}, {"charges": "-2/-3", "above_valence_band_eV": 5.85, "below_conduction_band_eV": 0.48}], "formation_energy_with_fermi_level_at_valence_band_top_eV": {"+1": -3.67, "0": 1.38, "-1": 6.7, "-2": 12.35, "-3": 18.2}, "formation_energy_with_fermi_level_in_mid_gap_eV": -0.5, "growth_for_these_energies": {"favours_the_defect": "most", "chemical_potentials_from_elements_at_0_K_eV": {"Zr": -0.2, "Y": -1.28}, "in_equilibrium_with": ["the phases into which the crystal would decompose, in its place", "solid Sc₂O₃ from the Materials Project", "solid ZrO (structure by analogy)", "solid Y₄Zr₃O₁₂ from the Materials Project"]}, "unpaired_electrons": {"+1": 0, "0": 1, "-1": 0, "-2": 1, "-3": 0}, "capture_of_a_carrier": {"charge_before": 0, "captures": "hole", "zero_phonon_line_eV": 5.04, "relaxation_energy_eV": 1.31, "mean_phonon_energy_meV": 55, "huang_rhys_factor": null, "classical_barrier_to_nonradiative_capture_eV": 2.67, "emission_peak_if_radiative_eV": 3.74, "emission_width_at_300_K_eV": 0.71}}, "structure": {"cell": {"a": 5.712, "b": 7.911, "c": 5.421}, "sites": [["Y", "4c", 0.0631, 0.25, 0.4803], ["Sc", "4a", 0, 0, 0], ["O", "4c", 0.4433, 0.25, 0.6292], ["O", "8d", 0.1939, 0.5677, 0.691]], "relaxed_in": "r²SCAN", "starting_structure": "a calculated one from the Materials Project"}, "ground_state": {"method": "r²SCAN", "program": "our DFT code", "energy_above_hull_meV_per_atom": 15, "magnetic_order": "none"}, "notes_on_the_results": {"notes": ["Aligned by the mean electrostatic potential, HSE06's valence-band top lies 0.71 eV below r²SCAN's, and its conduction-band bottom 0.54 eV above r²SCAN's, whose gap is 5.08 eV with the supercell's settings. Unless it is said below, a deep level stays put while those edges move, so its depth changes by that edge's shift.", "At a charge of +1, it has 6 O at 2.09 to 2.30 Å, where Y had 6 O at 2.22 to 2.54 Å. At a charge of 0, with one unpaired electron and 69% of the atoms' spin on one Zr, it has 6 O at 2.07 to 2.49 Å, where Y had 6 O at 2.22 to 2.54 Å, and lies 0.4 Å off the site. At a charge of −1, it has 6 O at 2.09 to 2.55 Å, where Y had 6 O at 2.22 to 2.54 Å, and lies 0.3 Å off the site, and one O atom has moved 0.7 Å away from the defect's site. At a charge of −2, with one unpaired electron and 50% of the atoms' spin on one Zr, it has 6 O at 2.16 to 2.57 Å, where Y had 6 O at 2.22 to 2.54 Å, and lies 0.3 Å off the site, and one O atom has moved 0.7 Å away from the defect's site. At a charge of −3, it has 6 O at 2.15 to 2.62 Å, where Y had 6 O at 2.22 to 2.54 Å, and lies 0.3 Å off the site, and one O atom has moved 0.8 Å away from the defect's site.", "These energies put the crystal 15 meV per atom above its competing phases of other formulas, which is within the functional's error, so it is taken as level with them, which narrows the chemical potentials' range or fixes them.", "At a charge of 0 the defect can capture a hole from the valence-band top, which frees 5.04 eV. The atoms then move, by 7.4 amu^½ Å in mass-weighted distance, and give 1.31 eV to phonons, so the emission peaks at 3.74 eV. Of that relaxation, 0.39 eV is the correction for the cell's size, mostly for the ions' polarisation beyond it. The motion and its forces are only those within the cell. By the forces that set off that motion, the phonons' mean energy is 55 meV, and so the Huang–Rhys factor is 24. That makes the band 0.63 eV wide at half its height in the cold, and 0.71 eV at 300 K. The two states' parabolas cross 2.7 eV up, which is the classical barrier to capture without light. Any error in HSE06's gap passes into these energies. Stiff modes rule the phonons' mean energy, and far softer ones the atoms' motion, so that Huang–Rhys factor can't be trusted. The hole is taken from its band's edge, though by this method it first traps itself in this crystal, by 0.47 eV, which would lower the zero-phonon line by as much. In our tests in GaN, this method's emission peaks were 0.15 to 0.9 eV too low.", "O₂ is taken as no richer than at 1000 K and 1 bar, and all else is at 0 K. With the Fermi level less than 3.67 eV above the valence-band top, or less than 0.26 eV below the conduction-band bottom, its energy is below zero, so it would form until it had pushed the Fermi level back.", "The level (−2/−3) lies inside r²SCAN's own conduction band, and would leave the gap if it moved with that edge to HSE06's. By this method, the last electron at a charge of −3 is bound hardly more deeply, if at all, than one that traps itself in the perfect crystal, which gains 0.47 eV with its self-interaction avoided. So it may belong or pass to the host, and that charge may not be stable. The charge −2 is stable by only 0.10 eV, which is within this method's error, so it may not be stable at all. Only the nearest neighbours are listed, so longer bonds may be left out. HSE06 often makes so wide a gap too narrow, by a few tenths of an eV or, in the widest, by over 2 eV, so levels may lie further from one edge or both than is given, and one just inside the true gap may be missed. The edges' error also passes into the formation energies of charged states, and of those with a shallow or localised carrier."]}, "run_times": {"this_property": ["Our DFT code, r²SCAN single point (20 atoms, 36 k-points): 6 s on 4 vCPUs (AMD EPYC).", "Our DFT code, HSE06 single point with band energies (20 atoms, 24 k-points, bands at 1 k-point): 37 s on 16 vCPUs (AMD EPYC).", "Our DFT code, r²SCAN single point with band energies (20 atoms, 90 k-points, bands at 4 k-points): 14 s on 4 vCPUs (AMD EPYC).", "Our DFT code, r²SCAN DFPT Γ-point phonons, permittivity and Born charges with their ground state (20 atoms, 36 k-points, further k-points of its own for the field's response): 38 s on 16 vCPUs (AMD EPYC).", "pydefect, finite-size charge corrections, 22 runs: 1 to 4 s each on 4 vCPUs, summing to 52 s.", "Its runs, timed or not, include those on the perfect crystal, and any on an element, but not those behind its hull of competing phases."]}}